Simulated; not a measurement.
{"formula": "AgAlSnSe4", "space_group": "I-4", "property": "spin–orbit splittings at the band edges", "method": {"name": "r²SCAN with spin–orbit coupling", "program": "dft", "known_error": "In our tests on 11 semiconductors with no atom heavier than tellurium, r²SCAN's split-off energies were typically 5% under the measured ones (in Carrier and Wei, arXiv:cond-mat/0403409), while its gaps are usually too narrow, and its spin splittings have had only one test against measurement (Sakano et al., arXiv:1205.3005)."}, "notes": ["The bands, and so the gap, were made self-consistent with spin–orbit coupling, with no atom moved.", "The remaining notes are on the crystal's structure and ground state.", "r²SCAN+rVV10 puts Cu's and Ag's filled d levels too high, so such a compound's gap is typically 0.6 to 1.1 eV too narrow, and can close."], "caution": "Some of these results are doubtful; see the notes after them.", "structure": {"cell": {"a": 5.907, "c": 10.712}, "sites": [["Ag", "2a", 0, 0, 0], ["Al", "2c", 0, 0.5, 0.25], ["Sn", "2b", 0, 0, 0.5], ["Se", "8g", 0.2465, 0.2402, 0.3563]], "relaxed_in": "r²SCAN+rVV10", "starting_structure": "a calculated one from the Materials Project"}, "values": {"r²SCAN_gap_without_the_coupling_eV": 1.58, "r²SCAN_gap_with_the_coupling_eV": 1.49, "valence_top_at": "Γ", "conduction_bottom_at": "Γ", "valence_spin_splitting_meV": 0, "valence_spin_splitting_coefficient_α_eV_Å": 0.11, "conduction_spin_splitting_meV": 0, "conduction_spin_splitting_coefficient_α_eV_Å": "under 0.05"}, "measured": ["Measured on AgAlSnSe4 (tetragonal): band gap 1.85 eV."], "ground_state": {"method": "r²SCAN+rVV10", "program": "dft", "energy_above_hull_meV_per_atom": 14, "magnetic_order": "none"}, "notes_on_the_results": {"notes": ["Without the coupling, the valence edge at Γ has three levels within 331 meV. With it, the second pair of levels there lies 125 meV lower than the first, and the third 470 meV lower. The closest fit to one threefold level has a split-off energy of 261 meV. That doesn't count as a value, since levels so far apart may be unrelated, and fit by chance.", "Without the coupling, the conduction edge isn't a threefold level that lies clear of the other bands, so it gets no split-off energy.", "Spins at the valence edge: the band's two branches lie within 1 meV of each other. Near Γ they part by 2αk, with a linear coefficient α of 0.11 eV Å across [0 0 1] and next to nothing along it. The two branches carry next to no spin.", "Spins at the conduction edge: the band's two branches lie within 1 meV of each other. Near Γ they have no splitting that is linear in k, or one with a coefficient under 0.05 eV Å."]}, "run_times": {"this_property": ["r²SCAN single point, 2 runs (7 atoms): 7 s (4×4×4 k-mesh) and 19 s (200 k-points) on 4 vCPUs (Intel Xeon).", "r²SCAN single point with band energies, 2 runs (7 atoms, 4×4×4 k-mesh): 6 s (bands at 3 k-points) and 59 s (bands at 62 k-points) on 4 vCPUs (AMD EPYC).", "r²SCAN+SOC single point with band energies (7 atoms, 4×4×4 k-mesh, with a search for the band edges over many further k-points): 22 s on 16 vCPUs (AMD EPYC).", "Together these used 12 vCPU-minutes."]}}